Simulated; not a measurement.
{"formula": "Mo3Si", "space_group": "Pm-3n", "property": "surface energy and work function", "of": {"face": "(1 0 0)", "termination": "half a plane of Mo, with Mo2Si at 1.22 Å beneath it as cut"}, "method": {"name": "r²SCAN on a slab", "program": "dft", "known_error": "In our r²SCAN tests, work functions were 0.2 eV too low on average and up to 0.7 (37 faces of 16 crystals), and five elements' mean surface energies within 21% of measurement; compounds' are untested."}, "notes": ["The surface stress is rough: in our test on one face of a metal, it went from 0.8 to 1.9 N/m with the mesh and the thickness.", "The cut leaves half of one plane on each side, and a face that ends in a whole plane can have very different values.", "The cut breaks 37.7 Mo–Mo (2.44 to 2.99 Å) and 25.1 Mo–Si (2.73 Å) bonds per nm², for the two new faces together.", "The slab is bare and stoichiometric. A learned potential (PET-OMat) chose its cut and starting positions, from which r²SCAN relaxed it. A reconstruction may have been missed, and no other thickness was tried."], "structure": {"cell": {"a": 4.885}, "sites": [["Mo", "6c", 0.25, 0, 0.5], ["Si", "2a", 0, 0, 0]], "relaxed_in": "r²SCAN", "starting_structure": "a measured one from the Crystallography Open Database", "slab": {"atoms": 48, "thickness_A": 14.7, "surface_cell": {"a": 6.91, "b": 6.91, "gamma": 90.0}}}, "values": {"surface_energy_J_per_m2": 2.78, "work_function_eV": 4.36, "tensile_surface_stress_averaged_over_directions_N_per_m": 2.2, "outer_atoms_move_out_from_slab_middle_A": {"Mo": -0.21}}, "ground_state": {"method": "r²SCAN", "program": "dft", "energy_above_hull_meV_per_atom": 0, "magnetic_order": "none"}, "notes_on_the_results": {"notes": ["Another cut of this face gives 2.82 J/m², as the mean of its two sides."]}, "run_times": {"this_property": ["The learned potential PET-OMat, first guess at the structure, which DFT may not use (8 atoms): 6 s on 4 vCPUs (Intel Xeon).", "The learned potential PET-OMat, screening and relaxations of candidate slabs, 3 runs (at most 112 atoms): from 34 s (1 face) to 2.1 min (8 faces) on 16 vCPUs (Intel Xeon), summing to 3.5 min.", "r²SCAN relaxation in a fixed cell, 5 runs (cell with vacuum): from 77 s (24 atoms, 48 k-points, 4 steps) to 8.7 min (48 atoms, 36 k-points, 6 steps) on 16 vCPUs, summing to 17 min.", "r²SCAN single point, 6 runs: from 22 s (16 atoms, 896 k-points) to 1.7 min (48 atoms, 56 k-points, cell with vacuum) on 16 vCPUs, summing to 5.7 min.", "r²SCAN single point, 3 runs (8 atoms): from 37 s (2,016 k-points) to 2.3 min (1,848 k-points) on 4 vCPUs (Intel Xeon), summing to 4.2 min.", "Together these used 7.2 vCPU-hours.", "These runs were for 5 cuts of its faces together."]}}